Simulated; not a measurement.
{"material": "amorphous Ti₀.₉Hf₀.₁O₂ on GaN", "family": "amorphous insulators on GaN and silicon carbide", "design": {"channel": "GaN", "host": "Ti", "guest": "Hf", "share": 0.1, "nitrogen": 0}, "what": "one periodic stack of amorphous Ti₀.₉Hf₀.₁O₂ and GaN(0001), with two interfaces", "formula": "Ga120Hf4Ti33H18N120O83", "method": "Quenched from the melt with the learned potential PET-MAD, and partly relaxed in r²SCAN with the channel's inner planes held. The barriers use this stack's line-up, HSE06 edges for the channel, and dielectric-dependent PBE0 edges for the vibrating glass. The channel is two mirrored halves, whose backs are capped with hydrogen and face each other across a gap.", "check_against_measurements": {"summary": "Barriers for holes were compared with 18 photoemission values from three groups, mostly of simple oxides on GaN. A change of insulator within one group's values was 0.63 eV off, against 1.03 eV for predicting no change, but among the metal oxides alone it was hardly better than predicting no change. Barriers for electrons failed the same check (1.6 eV off, no better than no change), and oxynitrides, the interface's own dipole and the other properties are unchecked.", "properties": {"barrier for holes": {"bar": "missed, with an error in a change of 0.63 eV, where 0.5 was allowed and predicting no change gives 1.03", "least_change_taken_as_resolved": "0.65 eV"}}, "failed": {"barrier for electrons": "an error in a change of 1.63 eV, against a bar of 0.50 and 1.60 for predicting no change"}}, "known_limit": "Against 12 measured cases on GaN and SiC, ten of this method's conduction edges were within about 0.8 eV, as often high as low. MgO's was about 3 eV too low, and that of an oxide of Al and Ti 1.5 eV too high. So a change in the barrier for electrons between insulators was no better than predicting none.", "caveats": ["By our own rule, a cell is partly crystallised if its cations' strongest Bragg peak is over half a perfect crystal's. Glassy ones have 0.15 to 0.4 of it, and some lie between.", "The hybrid's gaps of these glasses can miss those of real films by about 2 eV either way. Silica's is 9.9 eV against a measured 8.9 (Afanas'ev and Stesmans, 2000), and MgO's barriers on GaN are 2.3 eV for holes and 0.1 for electrons, against a measured 1.2 and 2.8 (Supardan and colleagues, 2019)."], "against_photoemission": "This very pair wasn't compared. In the check's TiO₂ on GaN, the insulator's conduction edge over the channel's valence edge is 0.53 eV above one group's measured value, and the barrier for holes is 0.34 eV above one group's measured value. This design may miss by another amount.", "quench_ps": 14.1, "partly_crystallised": false, "strongest_bragg_peak_of_the_cations": 0.171, "barriers_ev": {"electrons": 0.591, "holes": 0.925}, "r2scan_gap_at_one_k_point_ev": 2.387, "largest_force_left_ev_angstrom": 0.136, "structure_from_learned_potential": {"lattice_angstrom": [[9.567, 5.524, 0.0], [-9.567, 5.524, 0.0], [0.0, 0.0, 46.101]], "sites_fractional": [["Ga", 0.9926, 0.4855, 0.6084], ["Ga", 0.1633, 0.834, 0.6085], ["Ga", 0.0008, 0.0048, 0.6068], ["Ga", 0.1751, 0.3383, 0.6071], ["Ga", 0.3321, 0.6681, 0.6075], ["Ga", 0.3347, 0.1669, 0.6093], ["Ga", 0.5026, 0.5058, 0.6095], ["Ga", 0.6665, 0.8378, 0.6088], ["Ga", 0.4982, 0.0031, 0.6104], ["Ga", 0.665, 0.3357, 0.6094], ["Ga", 0.8334, 0.6739, 0.6089], ["Ga", 0.8425, 0.1867, 0.6079], ["N", 0.1591, 0.6624, 0.5961], ["N", 0.331, 0.9996, 0.5949], ["N", 0.1703, 0.1694, 0.5942], ["N", 0.3381, 0.5046, 0.5938], ["N", 0.4985, 0.8376, 0.5954], ["N", 0.4989, 0.3364, 0.5954], ["N", 0.6675, 0.6706, 0.5944], ["N", 0.8338, 0.0104, 0.5962], ["N", 0.6677, 0.1697, 0.5953], ["N", 0.8336, 0.5037, 0.5964], ["N", 0.9986, 0.8367, 0.5937], ["N", 0.0123, 0.3364, 0.5916], ["Ga", 0.1654, 0.6659, 0.5528], ["Ga", 0.3331, 0.0002, 0.5526], ["Ga", 0.1677, 0.1673, 0.5521], ["Ga", 0.3342, 0.5004, 0.552], ["Ga", 0.5, 0.8344, 0.5528], ["Ga", 0.4996, 0.3339, 0.5528], ["Ga", 0.6665, 0.6667, 0.5524], ["Ga", 0.8333, 0.0016, 0.5528], ["Ga", 0.6664, 0.1666, 0.5527], ["Ga", 0.8333, 0.5007, 0.5529], ["Ga", 0.9997, 0.8333, 0.552], ["Ga", 0.0018, 0.3337, 0.5506], ["N", 0.0, 0.5, 0.5384], ["N", 0.1667, 0.8333, 0.5384], ["N", 0.0, 0.0, 0.5384], ["N", 0.1667, 0.3333, 0.5384], ["N", 0.3333, 0.6667, 0.5384], ["N", 0.3333, 0.1667, 0.5384], ["N", 0.5, 0.5, 0.5384], ["N", 0.6667, 0.8333, 0.5384], ["N", 0.5, 0.0, 0.5384], ["N", 0.6667, 0.3333, 0.5384], ["N", 0.8333, 0.6667, 0.5384], ["N", 0.8333, 0.1667, 0.5384], ["Ga", 0.0, 0.5, 0.4959], ["Ga", 0.1667, 0.8333, 0.4959], ["Ga", 0.0, 0.0, 0.4959], ["Ga", 0.1667, 0.3333, 0.4959], ["Ga", 0.3333, 0.6667, 0.4959], ["Ga", 0.3333, 0.1667, 0.4959], ["Ga", 0.5, 0.5, 0.4959], ["Ga", 0.6667, 0.8333, 0.4959], ["Ga", 0.5, 0.0, 0.4959], ["Ga", 0.6667, 0.3333, 0.4959], ["Ga", 0.8333, 0.6667, 0.4959], ["Ga", 0.8333, 0.1667, 0.4959], ["N", 0.1667, 0.6667, 0.4821], ["N", 0.3333, 1.0, 0.4821], ["N", 0.1667, 0.1667, 0.4821], ["N", 0.3333, 0.5, 0.4821], ["N", 0.5, 0.8333, 0.4821], ["N", 0.5, 0.3333, 0.4821], ["N", 0.6667, 0.6667, 0.4821], ["N", 0.8333, 1.0, 0.4821], ["N", 0.6667, 0.1667, 0.4821], ["N", 0.8333, 0.5, 0.4821], ["N", 0.0, 0.8333, 0.4821], ["N", 1.0, 0.3333, 0.4821], ["Ga", 0.1667, 0.6667, 0.4396], ["Ga", 0.3333, 1.0, 0.4396], ["Ga", 0.1667, 0.1667, 0.4396], ["Ga", 0.3333, 0.5, 0.4396], ["Ga", 0.5, 0.8333, 0.4396], ["Ga", 0.5, 0.3333, 0.4396], ["Ga", 0.6667, 0.6667, 0.4396], ["Ga", 0.8333, 1.0, 0.4396], ["Ga", 0.6667, 0.1667, 0.4396], ["Ga", 0.8333, 0.5, 0.4396], ["Ga", 0.0, 0.8333, 0.4396], ["Ga", 1.0, 0.3333, 0.4396], ["N", 0.0, 0.5, 0.4257], ["N", 0.1667, 0.8333, 0.4257], ["N", 0.0, 0.0, 0.4257], ["N", 0.1667, 0.3333, 0.4257], ["N", 0.3333, 0.6667, 0.4257], ["N", 0.3333, 0.1667, 0.4257], ["N", 0.5, 0.5, 0.4257], ["N", 0.6667, 0.8333, 0.4257], ["N", 0.5, 0.0, 0.4257], ["N", 0.6667, 0.3333, 0.4257], ["N", 0.8333, 0.6667, 0.4257], ["N", 0.8333, 0.1667, 0.4257], ["Ga", 0.0, 0.5, 0.3833], ["Ga", 0.1667, 0.8333, 0.3833], ["Ga", 0.0, 0.0, 0.3833], ["Ga", 0.1667, 0.3333, 0.3833], ["Ga", 0.3333, 0.6667, 0.3833], ["Ga", 0.3333, 0.1667, 0.3833], ["Ga", 0.5, 0.5, 0.3833], ["Ga", 0.6667, 0.8333, 0.3833], ["Ga", 0.5, 0.0, 0.3833], ["Ga", 0.6667, 0.3333, 0.3833], ["Ga", 0.8333, 0.6667, 0.3833], ["Ga", 0.8333, 0.1667, 0.3833], ["N", 0.1667, 0.6667, 0.3694], ["N", 0.3333, 1.0, 0.3694], ["N", 0.1667, 0.1667, 0.3694], ["N", 0.3333, 0.5, 0.3694], ["N", 0.5, 0.8333, 0.3694], ["N", 0.5, 0.3333, 0.3694], ["N", 0.6667, 0.6667, 0.3694], ["N", 0.8333, 1.0, 0.3694], ["N", 0.6667, 0.1667, 0.3694], ["N", 0.8333, 0.5, 0.3694], ["N", 0.0, 0.8333, 0.3694], ["N", 1.0, 0.3333, 0.3694], ["H", 0.3333, 1.0, 0.3473], ["H", 0.1667, 0.1667, 0.3473], ["H", 0.3333, 0.5, 0.3473], ["H", 0.5, 0.8333, 0.3473], ["H", 0.6667, 0.6667, 0.3473], ["H", 0.6667, 0.1667, 0.3473], ["H", 0.8333, 0.5, 0.3473], ["H", 0.0, 0.8333, 0.3473], ["H", 1.0, 0.3333, 0.3473], ["Ga", 0.9968, 0.5008, 0.0012], ["Ga", 0.1696, 0.8318, 0.9999], ["Ga", 0.9957, 0.996, 0.9986], ["Ga", 0.1614, 0.3284, 0.0004], ["Ga", 0.3265, 0.6593, 0.9995], ["Ga", 0.3312, 0.1624, 1.0], ["Ga", 0.4958, 0.4969, 0.0009], ["Ga", 0.6636, 0.827, 0.9987], ["Ga", 0.5019, 0.0011, 0.0], ["Ga", 0.6645, 0.33, 0.0006], ["Ga", 0.8249, 0.66, 0.0002], ["Ga", 0.8291, 0.1666, 0.0026], ["N", 0.1652, 0.6651, 0.0147], ["N", 0.3334, 0.9975, 0.0146], ["N", 0.1633, 0.1621, 0.0135], ["N", 0.3283, 0.4946, 0.0143], ["N", 0.4963, 0.8286, 0.012], ["N", 0.4974, 0.3308, 0.0134], ["N", 0.6619, 0.6634, 0.0149], ["N", 0.828, 0.9955, 0.0136], ["N", 0.6637, 0.1655, 0.0156], ["N", 0.8292, 0.4971, 0.015], ["N", 0.9976, 0.829, 0.0118], ["N", 0.9988, 0.3345, 0.0145], ["Ga", 0.1669, 0.6668, 0.0565], ["Ga", 0.3336, 0.9997, 0.0563], ["Ga", 0.1663, 0.1659, 0.0559], ["Ga", 0.3327, 0.4995, 0.0563], ["Ga", 0.4997, 0.8327, 0.0554], ["Ga", 0.4998, 0.333, 0.0561], ["Ga", 0.6662, 0.6665, 0.0566], ["Ga", 0.8325, 0.9986, 0.056], ["Ga", 0.666, 0.1666, 0.0571], ["Ga", 0.8328, 0.4997, 0.0566], ["Ga", 1.0, 0.8329, 0.0554], ["Ga", 0.0005, 0.3342, 0.0566], ["N", 0.0, 0.5, 0.0702], ["N", 0.1667, 0.8333, 0.0702], ["N", 0.0, 0.0, 0.0702], ["N", 0.1667, 0.3333, 0.0702], ["N", 0.3333, 0.6667, 0.0702], ["N", 0.3333, 0.1667, 0.0702], ["N", 0.5, 0.5, 0.0702], ["N", 0.6667, 0.8333, 0.0702], ["N", 0.5, 0.0, 0.0702], ["N", 0.6667, 0.3333, 0.0702], ["N", 0.8333, 0.6667, 0.0702], ["N", 0.8333, 0.1667, 0.0702], ["Ga", 0.0, 0.5, 0.1127], ["Ga", 0.1667, 0.8333, 0.1127], ["Ga", 0.0, 0.0, 0.1127], ["Ga", 0.1667, 0.3333, 0.1127], ["Ga", 0.3333, 0.6667, 0.1127], ["Ga", 0.3333, 0.1667, 0.1127], ["Ga", 0.5, 0.5, 0.1127], ["Ga", 0.6667, 0.8333, 0.1127], ["Ga", 0.5, 0.0, 0.1127], ["Ga", 0.6667, 0.3333, 0.1127], ["Ga", 0.8333, 0.6667, 0.1127], ["Ga", 0.8333, 0.1667, 0.1127], ["N", 0.1667, 0.6667, 0.1266], ["N", 0.3333, 1.0, 0.1266], ["N", 0.1667, 0.1667, 0.1266], ["N", 0.3333, 0.5, 0.1266], ["N", 0.5, 0.8333, 0.1266], ["N", 0.5, 0.3333, 0.1266], ["N", 0.6667, 0.6667, 0.1266], ["N", 0.8333, 1.0, 0.1266], ["N", 0.6667, 0.1667, 0.1266], ["N", 0.8333, 0.5, 0.1266], ["N", 0.0, 0.8333, 0.1266], ["N", 1.0, 0.3333, 0.1266], ["Ga", 0.1667, 0.6667, 0.169], ["Ga", 0.3333, 1.0, 0.169], ["Ga", 0.1667, 0.1667, 0.169], ["Ga", 0.3333, 0.5, 0.169], ["Ga", 0.5, 0.8333, 0.169], ["Ga", 0.5, 0.3333, 0.169], ["Ga", 0.6667, 0.6667, 0.169], ["Ga", 0.8333, 1.0, 0.169], ["Ga", 0.6667, 0.1667, 0.169], ["Ga", 0.8333, 0.5, 0.169], ["Ga", 0.0, 0.8333, 0.169], ["Ga", 1.0, 0.3333, 0.169], ["N", 0.0, 0.5, 0.1829], ["N", 0.1667, 0.8333, 0.1829], ["N", 0.0, 0.0, 0.1829], ["N", 0.1667, 0.3333, 0.1829], ["N", 0.3333, 0.6667, 0.1829], ["N", 0.3333, 0.1667, 0.1829], ["N", 0.5, 0.5, 0.1829], ["N", 0.6667, 0.8333, 0.1829], ["N", 0.5, 0.0, 0.1829], ["N", 0.6667, 0.3333, 0.1829], ["N", 0.8333, 0.6667, 0.1829], ["N", 0.8333, 0.1667, 0.1829], ["Ga", 0.0, 0.5, 0.2253], ["Ga", 0.1667, 0.8333, 0.2253], ["Ga", 0.0, 0.0, 0.2253], ["Ga", 0.1667, 0.3333, 0.2253], ["Ga", 0.3333, 0.6667, 0.2253], ["Ga", 0.3333, 0.1667, 0.2253], ["Ga", 0.5, 0.5, 0.2253], ["Ga", 0.6667, 0.8333, 0.2253], ["Ga", 0.5, 0.0, 0.2253], ["Ga", 0.6667, 0.3333, 0.2253], ["Ga", 0.8333, 0.6667, 0.2253], ["Ga", 0.8333, 0.1667, 0.2253], ["N", 0.1667, 0.6667, 0.2392], ["N", 0.3333, 1.0, 0.2392], ["N", 0.1667, 0.1667, 0.2392], ["N", 0.3333, 0.5, 0.2392], ["N", 0.5, 0.8333, 0.2392], ["N", 0.5, 0.3333, 0.2392], ["N", 0.6667, 0.6667, 0.2392], ["N", 0.8333, 1.0, 0.2392], ["N", 0.6667, 0.1667, 0.2392], ["N", 0.8333, 0.5, 0.2392], ["N", 0.0, 0.8333, 0.2392], ["N", 1.0, 0.3333, 0.2392], ["H", 0.3333, 1.0, 0.2614], ["H", 0.1667, 0.1667, 0.2614], ["H", 0.3333, 0.5, 0.2614], ["H", 0.5, 0.8333, 0.2614], ["H", 0.6667, 0.6667, 0.2614], ["H", 0.6667, 0.1667, 0.2614], ["H", 0.8333, 0.5, 0.2614], ["H", 0.0, 0.8333, 0.2614], ["H", 1.0, 0.3333, 0.2614], ["O", 0.8561, 0.7115, 0.8627], ["O", 0.1568, 0.374, 0.8592], ["O", 0.905, 0.3348, 0.639], ["Ti", 0.85, 0.5982, 0.7823], ["Hf", 0.4092, 0.2622, 0.8269], ["Ti", 0.8218, 0.4959, 0.9395], ["O", 0.0439, 0.2023, 0.8988], ["O", 0.2261, 0.6691, 0.8044], ["Ti", 0.5881, 0.8038, 0.791], ["O", 0.3066, 0.6359, 0.6468], ["O", 0.8124, 0.3494, 0.9152], ["O", 0.4679, 0.6733, 0.8159], ["Ti", 0.8524, 0.8315, 0.8331], ["Ti", 0.2279, 0.2628, 0.8808], ["O", 0.0617, 0.9766, 0.7545], ["O", 0.25, 0.978, 0.9087], ["O", 0.2426, 0.5248, 0.7023], ["Ti", 0.8361, 0.5648, 0.8804], ["O", 0.7603, 0.872, 0.8029], ["O", 0.3316, 0.1359, 0.9609], ["O", 0.8465, 0.2237, 0.8637], ["O", 0.1471, 0.4837, 0.914], ["O", 0.7732, 0.0865, 0.9148], ["O", 0.0302, 0.9241, 0.8223], ["Ti", 0.3269, 0.4968, 0.8327], ["O", 0.7063, 0.1639, 0.6835], ["O", 0.5069, 0.9159, 0.8019], ["Hf", 0.9638, 0.1492, 0.9394], ["Ti", 0.5551, 0.1811, 0.6717], ["Ti", 0.3726, 0.948, 0.751], ["O", 0.5009, 0.5375, 0.6492], ["O", 0.023, 0.0191, 0.647], ["O", 0.8793, 0.458, 0.6966], ["Ti", 0.0897, 0.5042, 0.79], ["O", 0.9886, 0.5434, 0.9623], ["O", 0.8329, 0.1875, 0.9631], ["Ti", 0.2876, 0.4687, 0.9361], ["Ti", 0.3415, 0.5279, 0.668], ["Ti", 0.2107, 0.1332, 0.7285], ["O", 0.4977, 0.664, 0.695], ["O", 0.6886, 0.3309, 0.9607], ["O", 0.976, 0.0049, 0.9594], ["Ti", 0.3553, 0.0138, 0.9407], ["O", 0.3187, 0.4915, 0.7517], ["Hf", 0.1557, 0.6656, 0.933], ["O", 0.7772, 0.6476, 0.8087], ["O", 0.6455, 0.8274, 0.8971], ["O", 0.3509, 0.7835, 0.7372], ["O", 0.3427, 0.7967, 0.9118], ["O", 0.542, 0.2508, 0.7097], ["O", 0.3225, 0.1711, 0.6501], ["O", 0.2177, 0.8366, 0.9606], ["O", 0.3795, 0.2744, 0.7506], ["Ti", 0.1804, 0.1775, 0.6667], ["O", 0.3883, 0.4018, 0.8557], ["O", 0.5648, 0.7471, 0.7537], ["O", 0.4836, 0.128, 0.838], ["Ti", 0.929, 0.8523, 0.7256], ["O", 0.9727, 0.486, 0.8631], ["O", 0.9162, 0.4726, 0.8038], ["O", 0.3002, 0.9595, 0.7862], ["O", 0.1275, 0.8299, 0.6479], ["O", 0.5226, 0.1153, 0.9105], ["Ti", 0.8212, 0.3515, 0.8386], ["O", 0.73, 0.4422, 0.7514], ["Ti", 0.6197, 0.6342, 0.9385], ["Ti", 0.555, 0.2784, 0.7477], ["Ti", 0.563, 0.1188, 0.8021], ["Ti", 0.6652, 0.7105, 0.674], ["O", 0.2909, 0.147, 0.8643], ["O", 0.3439, 0.6475, 0.8594], ["O", 0.5506, 0.1037, 0.7576], ["O", 0.278, 0.6085, 0.9607], ["O", 0.0598, 0.4587, 0.7523], ["Ti", 0.8749, 0.3114, 0.6796], ["Ti", 0.4548, 0.7504, 0.8917], ["O", 0.9781, 0.6264, 0.9117], ["O", 0.8055, 0.8464, 0.699], ["O", 0.8372, 0.7191, 0.6485], ["O", 0.4733, 0.4994, 0.9606], ["O", 0.7132, 0.5435, 0.9109], ["Ti", 0.0021, 0.8495, 0.6668], ["O", 0.5425, 0.2739, 0.7932], ["O", 0.7379, 0.1994, 0.8116], ["O", 0.8324, 0.9556, 0.8568], ["O", 0.255, 0.2748, 0.7008], ["O", 0.4208, 0.4344, 0.8039], ["O", 0.4785, 0.0281, 0.6488], ["O", 0.6627, 0.827, 0.6481], ["O", 0.8296, 0.6968, 0.7475], ["Ti", 0.1303, 0.3773, 0.7269], ["O", 0.2433, 0.1712, 0.8012], ["O", 0.6818, 0.5577, 0.6946], ["O", 0.7678, 0.6133, 0.9617], ["O", 0.1745, 0.405, 0.8035], ["O", 0.9959, 0.2751, 0.7002], ["Ti", 0.6849, 0.1814, 0.9342], ["O", 0.4494, 0.6057, 0.9152], ["Ti", 0.4092, 0.6574, 0.7305], ["Ti", 0.0138, 0.3602, 0.8814], ["Ti", 0.3606, 0.7853, 0.8296], ["O", 0.6407, 0.3266, 0.6485], ["O", 0.1271, 0.2299, 0.75], ["Ti", 0.8078, 0.5556, 0.7152], ["O", 0.3078, 0.3343, 0.9136], ["O", 0.0907, 0.0146, 0.6977], ["O", 0.714, 0.4102, 0.8542], ["O", 0.5271, 0.0351, 0.9606], ["O", 0.299, 0.0208, 0.728], ["O", 0.0334, 0.7424, 0.7821], ["O", 0.2725, 0.8543, 0.8494], ["Hf", 0.3815, 0.0186, 0.8758], ["Ti", 0.7228, 0.9976, 0.8779], ["O", 0.5315, 0.93, 0.8663], ["Ti", 0.1217, 0.9317, 0.7891], ["Ti", 0.2835, 0.3345, 0.7767], ["O", 0.9739, 0.7426, 0.7027], ["O", 0.1997, 0.3423, 0.6482], ["O", 0.1419, 0.3132, 0.9597], ["O", 0.6581, 0.7823, 0.9593]]}, "structure_after_r2scan": {"lattice_angstrom": [[9.567, 5.524, 0.0], [-9.567, 5.524, 0.0], [0.0, 0.0, 46.101]], "sites_fractional": [["Ga", 0.9949, 0.486, 0.6086], ["Ga", 0.1654, 0.8345, 0.6084], ["Ga", 0.0024, 0.0054, 0.6073], ["Ga", 0.1766, 0.3386, 0.6075], ["Ga", 0.334, 0.6688, 0.6078], ["Ga", 0.335, 0.1671, 0.6092], ["Ga", 0.5047, 0.5066, 0.6092], ["Ga", 0.6681, 0.8379, 0.6092], ["Ga", 0.5003, 0.0038, 0.6104], ["Ga", 0.666, 0.3357, 0.6096], ["Ga", 0.8355, 0.674, 0.6089], ["Ga", 0.8448, 0.1873, 0.6078], ["N", 0.1613, 0.6629, 0.5962], ["N", 0.3331, 0.0005, 0.5949], ["N", 0.171, 0.1698, 0.5942], ["N", 0.3393, 0.5052, 0.5939], ["N", 0.5005, 0.8379, 0.5955], ["N", 0.5002, 0.3366, 0.5954], ["N", 0.6699, 0.6717, 0.5943], ["N", 0.8353, 0.0102, 0.5963], ["N", 0.6699, 0.1708, 0.5953], ["N", 0.8353, 0.5035, 0.5965], ["N", 0.0006, 0.8376, 0.5938], ["N", 0.0141, 0.3372, 0.5915], ["Ga", 0.1655, 0.6658, 0.5529], ["Ga", 0.3335, 0.0004, 0.5527], ["Ga", 0.1676, 0.1674, 0.5522], ["Ga", 0.3342, 0.5003, 0.5521], ["Ga", 0.5003, 0.8345, 0.5529], ["Ga", 0.4997, 0.3339, 0.5529], ["Ga", 0.6668, 0.6669, 0.5524], ["Ga", 0.8334, 0.0015, 0.5529], ["Ga", 0.6666, 0.1668, 0.5528], ["Ga", 0.8334, 0.5007, 0.553], ["Ga", 0.9999, 0.8336, 0.5521], ["Ga", 0.0021, 0.3337, 0.5506], ["N", 0.0, 0.5, 0.5384], ["N", 0.1667, 0.8333, 0.5384], ["N", 0.0, 0.0, 0.5384], ["N", 0.1667, 0.3333, 0.5384], ["N", 0.3333, 0.6667, 0.5384], ["N", 0.3333, 0.1667, 0.5384], ["N", 0.5, 0.5, 0.5384], ["N", 0.6667, 0.8333, 0.5384], ["N", 0.5, 0.0, 0.5384], ["N", 0.6667, 0.3333, 0.5384], ["N", 0.8333, 0.6667, 0.5384], ["N", 0.8333, 0.1667, 0.5384], ["Ga", 0.0, 0.5, 0.4959], ["Ga", 0.1667, 0.8333, 0.4959], ["Ga", 0.0, 0.0, 0.4959], ["Ga", 0.1667, 0.3333, 0.4959], ["Ga", 0.3333, 0.6667, 0.4959], ["Ga", 0.3333, 0.1667, 0.4959], ["Ga", 0.5, 0.5, 0.4959], ["Ga", 0.6667, 0.8333, 0.4959], ["Ga", 0.5, 0.0, 0.4959], ["Ga", 0.6667, 0.3333, 0.4959], ["Ga", 0.8333, 0.6667, 0.4959], ["Ga", 0.8333, 0.1667, 0.4959], ["N", 0.1667, 0.6667, 0.4821], ["N", 0.3333, 1.0, 0.4821], ["N", 0.1667, 0.1667, 0.4821], ["N", 0.3333, 0.5, 0.4821], ["N", 0.5, 0.8333, 0.4821], ["N", 0.5, 0.3333, 0.4821], ["N", 0.6667, 0.6667, 0.4821], ["N", 0.8333, 1.0, 0.4821], ["N", 0.6667, 0.1667, 0.4821], ["N", 0.8333, 0.5, 0.4821], ["N", 0.0, 0.8333, 0.4821], ["N", 1.0, 0.3333, 0.4821], ["Ga", 0.1667, 0.6667, 0.4396], ["Ga", 0.3333, 1.0, 0.4396], ["Ga", 0.1667, 0.1667, 0.4396], ["Ga", 0.3333, 0.5, 0.4396], ["Ga", 0.5, 0.8333, 0.4396], ["Ga", 0.5, 0.3333, 0.4396], ["Ga", 0.6667, 0.6667, 0.4396], ["Ga", 0.8333, 1.0, 0.4396], ["Ga", 0.6667, 0.1667, 0.4396], ["Ga", 0.8333, 0.5, 0.4396], ["Ga", 0.0, 0.8333, 0.4396], ["Ga", 1.0, 0.3333, 0.4396], ["N", 0.0, 0.5, 0.4257], ["N", 0.1667, 0.8333, 0.4257], ["N", 0.0, 0.0, 0.4257], ["N", 0.1667, 0.3333, 0.4257], ["N", 0.3333, 0.6667, 0.4257], ["N", 0.3333, 0.1667, 0.4257], ["N", 0.5, 0.5, 0.4257], ["N", 0.6667, 0.8333, 0.4257], ["N", 0.5, 0.0, 0.4257], ["N", 0.6667, 0.3333, 0.4257], ["N", 0.8333, 0.6667, 0.4257], ["N", 0.8333, 0.1667, 0.4257], ["Ga", 0.0, 0.5, 0.3833], ["Ga", 0.1667, 0.8333, 0.3833], ["Ga", 0.0, 0.0, 0.3833], ["Ga", 0.1667, 0.3333, 0.3833], ["Ga", 0.3333, 0.6667, 0.3833], ["Ga", 0.3333, 0.1667, 0.3833], ["Ga", 0.5, 0.5, 0.3833], ["Ga", 0.6667, 0.8333, 0.3833], ["Ga", 0.5, 0.0, 0.3833], ["Ga", 0.6667, 0.3333, 0.3833], ["Ga", 0.8333, 0.6667, 0.3833], ["Ga", 0.8333, 0.1667, 0.3833], ["N", 0.1667, 0.6667, 0.3694], ["N", 0.3333, 1.0, 0.3694], ["N", 0.1667, 0.1667, 0.3694], ["N", 0.3333, 0.5, 0.3694], ["N", 0.5, 0.8333, 0.3694], ["N", 0.5, 0.3333, 0.3694], ["N", 0.6667, 0.6667, 0.3694], ["N", 0.8333, 1.0, 0.3694], ["N", 0.6667, 0.1667, 0.3694], ["N", 0.8333, 0.5, 0.3694], ["N", 0.0, 0.8333, 0.3694], ["N", 1.0, 0.3333, 0.3694], ["H", 0.3333, 1.0, 0.3473], ["H", 0.1667, 0.1667, 0.3473], ["H", 0.3333, 0.5, 0.3473], ["H", 0.5, 0.8333, 0.3473], ["H", 0.6667, 0.6667, 0.3473], ["H", 0.6667, 0.1667, 0.3473], ["H", 0.8333, 0.5, 0.3473], ["H", 0.0, 0.8333, 0.3473], ["H", 1.0, 0.3333, 0.3473], ["Ga", 0.9973, 0.5003, 0.0011], ["Ga", 0.1714, 0.8308, 0.9993], ["Ga", 0.9968, 0.9961, 0.9985], ["Ga", 0.1634, 0.3283, 0.0009], ["Ga", 0.3275, 0.6586, 0.9995], ["Ga", 0.3318, 0.1614, 0.9996], ["Ga", 0.4978, 0.4979, 0.0003], ["Ga", 0.6649, 0.8277, 0.9991], ["Ga", 0.503, 0.0006, 0.0], ["Ga", 0.6658, 0.3295, 0.0006], ["Ga", 0.8258, 0.6602, 0.9998], ["Ga", 0.8311, 0.167, 0.002], ["N", 0.166, 0.6643, 0.0145], ["N", 0.3343, 0.997, 0.0144], ["N", 0.1645, 0.1614, 0.0136], ["N", 0.3304, 0.4947, 0.0143], ["N", 0.497, 0.8281, 0.0121], ["N", 0.4983, 0.3307, 0.013], ["N", 0.6632, 0.6634, 0.0147], ["N", 0.8297, 0.9963, 0.0135], ["N", 0.6658, 0.1654, 0.0154], ["N", 0.8299, 0.4975, 0.0147], ["N", 0.9992, 0.8287, 0.0115], ["N", 0.0003, 0.3344, 0.0143], ["Ga", 0.1669, 0.6667, 0.0564], ["Ga", 0.3336, 0.9996, 0.0562], ["Ga", 0.1665, 0.1657, 0.056], ["Ga", 0.3331, 0.4995, 0.0564], ["Ga", 0.4996, 0.8326, 0.0555], ["Ga", 0.4998, 0.333, 0.0558], ["Ga", 0.6663, 0.6664, 0.0565], ["Ga", 0.8327, 0.999, 0.056], ["Ga", 0.6663, 0.1666, 0.0569], ["Ga", 0.8328, 0.4998, 0.0565], ["Ga", 0.0001, 0.8327, 0.0552], ["Ga", 0.0005, 0.3341, 0.0566], ["N", 0.0, 0.5, 0.0702], ["N", 0.1667, 0.8333, 0.0702], ["N", 0.0, 0.0, 0.0702], ["N", 0.1667, 0.3333, 0.0702], ["N", 0.3333, 0.6667, 0.0702], ["N", 0.3333, 0.1667, 0.0702], ["N", 0.5, 0.5, 0.0702], ["N", 0.6667, 0.8333, 0.0702], ["N", 0.5, 0.0, 0.0702], ["N", 0.6667, 0.3333, 0.0702], ["N", 0.8333, 0.6667, 0.0702], ["N", 0.8333, 0.1667, 0.0702], ["Ga", 0.0, 0.5, 0.1127], ["Ga", 0.1667, 0.8333, 0.1127], ["Ga", 0.0, 0.0, 0.1127], ["Ga", 0.1667, 0.3333, 0.1127], ["Ga", 0.3333, 0.6667, 0.1127], ["Ga", 0.3333, 0.1667, 0.1127], ["Ga", 0.5, 0.5, 0.1127], ["Ga", 0.6667, 0.8333, 0.1127], ["Ga", 0.5, 0.0, 0.1127], ["Ga", 0.6667, 0.3333, 0.1127], ["Ga", 0.8333, 0.6667, 0.1127], ["Ga", 0.8333, 0.1667, 0.1127], ["N", 0.1667, 0.6667, 0.1266], ["N", 0.3333, 1.0, 0.1266], ["N", 0.1667, 0.1667, 0.1266], ["N", 0.3333, 0.5, 0.1266], ["N", 0.5, 0.8333, 0.1266], ["N", 0.5, 0.3333, 0.1266], ["N", 0.6667, 0.6667, 0.1266], ["N", 0.8333, 1.0, 0.1266], ["N", 0.6667, 0.1667, 0.1266], ["N", 0.8333, 0.5, 0.1266], ["N", 0.0, 0.8333, 0.1266], ["N", 1.0, 0.3333, 0.1266], ["Ga", 0.1667, 0.6667, 0.169], ["Ga", 0.3333, 1.0, 0.169], ["Ga", 0.1667, 0.1667, 0.169], ["Ga", 0.3333, 0.5, 0.169], ["Ga", 0.5, 0.8333, 0.169], ["Ga", 0.5, 0.3333, 0.169], ["Ga", 0.6667, 0.6667, 0.169], ["Ga", 0.8333, 1.0, 0.169], ["Ga", 0.6667, 0.1667, 0.169], ["Ga", 0.8333, 0.5, 0.169], ["Ga", 0.0, 0.8333, 0.169], ["Ga", 1.0, 0.3333, 0.169], ["N", 0.0, 0.5, 0.1829], ["N", 0.1667, 0.8333, 0.1829], ["N", 0.0, 0.0, 0.1829], ["N", 0.1667, 0.3333, 0.1829], ["N", 0.3333, 0.6667, 0.1829], ["N", 0.3333, 0.1667, 0.1829], ["N", 0.5, 0.5, 0.1829], ["N", 0.6667, 0.8333, 0.1829], ["N", 0.5, 0.0, 0.1829], ["N", 0.6667, 0.3333, 0.1829], ["N", 0.8333, 0.6667, 0.1829], ["N", 0.8333, 0.1667, 0.1829], ["Ga", 0.0, 0.5, 0.2253], ["Ga", 0.1667, 0.8333, 0.2253], ["Ga", 0.0, 0.0, 0.2253], ["Ga", 0.1667, 0.3333, 0.2253], ["Ga", 0.3333, 0.6667, 0.2253], ["Ga", 0.3333, 0.1667, 0.2253], ["Ga", 0.5, 0.5, 0.2253], ["Ga", 0.6667, 0.8333, 0.2253], ["Ga", 0.5, 0.0, 0.2253], ["Ga", 0.6667, 0.3333, 0.2253], ["Ga", 0.8333, 0.6667, 0.2253], ["Ga", 0.8333, 0.1667, 0.2253], ["N", 0.1667, 0.6667, 0.2392], ["N", 0.3333, 1.0, 0.2392], ["N", 0.1667, 0.1667, 0.2392], ["N", 0.3333, 0.5, 0.2392], ["N", 0.5, 0.8333, 0.2392], ["N", 0.5, 0.3333, 0.2392], ["N", 0.6667, 0.6667, 0.2392], ["N", 0.8333, 1.0, 0.2392], ["N", 0.6667, 0.1667, 0.2392], ["N", 0.8333, 0.5, 0.2392], ["N", 0.0, 0.8333, 0.2392], ["N", 1.0, 0.3333, 0.2392], ["H", 0.3333, 1.0, 0.2614], ["H", 0.1667, 0.1667, 0.2614], ["H", 0.3333, 0.5, 0.2614], ["H", 0.5, 0.8333, 0.2614], ["H", 0.6667, 0.6667, 0.2614], ["H", 0.6667, 0.1667, 0.2614], ["H", 0.8333, 0.5, 0.2614], ["H", 0.0, 0.8333, 0.2614], ["H", 1.0, 0.3333, 0.2614], ["O", 0.866, 0.6961, 0.8614], ["O", 0.1801, 0.3716, 0.8583], ["O", 0.9145, 0.3376, 0.6394], ["Ti", 0.8576, 0.5772, 0.7813], ["Hf", 0.4398, 0.2669, 0.8279], ["Ti", 0.821, 0.4965, 0.9395], ["O", 0.0607, 0.1997, 0.8984], ["O", 0.2461, 0.6607, 0.8039], ["Ti", 0.6094, 0.8002, 0.7909], ["O", 0.3155, 0.6399, 0.6471], ["O", 0.801, 0.3459, 0.9142], ["O", 0.4941, 0.6726, 0.8169], ["Ti", 0.8677, 0.8183, 0.8321], ["Ti", 0.2491, 0.2633, 0.8812], ["O", 0.0733, 0.961, 0.7546], ["O", 0.2559, 0.9689, 0.9081], ["O", 0.2527, 0.5178, 0.7023], ["Ti", 0.8395, 0.5495, 0.8803], ["O", 0.7837, 0.8652, 0.8013], ["O", 0.3314, 0.1317, 0.9605], ["O", 0.871, 0.2222, 0.8632], ["O", 0.1515, 0.4759, 0.9142], ["O", 0.7837, 0.0848, 0.9146], ["O", 0.0467, 0.9071, 0.8213], ["Ti", 0.3494, 0.4934, 0.8319], ["O", 0.7245, 0.159, 0.6822], ["O", 0.5258, 0.9102, 0.802], ["Hf", 0.9744, 0.1525, 0.9389], ["Ti", 0.5725, 0.1764, 0.6721], ["Ti", 0.3837, 0.9379, 0.7499], ["O", 0.5071, 0.5352, 0.6489], ["O", 0.0219, 0.0183, 0.6475], ["O", 0.8926, 0.4522, 0.6969], ["Ti", 0.1053, 0.4962, 0.7895], ["O", 0.9901, 0.539, 0.962], ["O", 0.8414, 0.191, 0.9624], ["Ti", 0.3027, 0.4649, 0.9381], ["Ti", 0.3495, 0.5293, 0.6677], ["Ti", 0.2213, 0.1219, 0.7289], ["O", 0.5071, 0.6589, 0.695], ["O", 0.6914, 0.3301, 0.9608], ["O", 0.9791, 0.0062, 0.9592], ["Ti", 0.3581, 0.0095, 0.941], ["O", 0.3352, 0.4795, 0.7508], ["Hf", 0.1577, 0.6551, 0.9327], ["O", 0.7894, 0.6333, 0.8075], ["O", 0.6597, 0.8072, 0.9008], ["O", 0.3598, 0.771, 0.7378], ["O", 0.3454, 0.7843, 0.9107], ["O", 0.5518, 0.239, 0.7096], ["O", 0.3161, 0.1666, 0.6495], ["O", 0.2213, 0.8315, 0.9602], ["O", 0.389, 0.2576, 0.7514], ["Ti", 0.1803, 0.1756, 0.6675], ["O", 0.4125, 0.4039, 0.8563], ["O", 0.579, 0.7402, 0.7539], ["O", 0.4989, 0.1183, 0.8376], ["Ti", 0.9345, 0.8428, 0.7257], ["O", 0.9864, 0.4812, 0.8632], ["O", 0.932, 0.4611, 0.8037], ["O", 0.3086, 0.9443, 0.7852], ["O", 0.133, 0.8323, 0.6477], ["O", 0.5278, 0.1074, 0.9104], ["Ti", 0.8383, 0.3421, 0.839], ["O", 0.741, 0.4319, 0.7504], ["Ti", 0.6307, 0.6509, 0.9362], ["Ti", 0.5652, 0.2671, 0.7477], ["Ti", 0.581, 0.1126, 0.8021], ["Ti", 0.6729, 0.7077, 0.6737], ["O", 0.3166, 0.15, 0.8653], ["O", 0.3591, 0.6421, 0.859], ["O", 0.5612, 0.0936, 0.7576], ["O", 0.2824, 0.6053, 0.9607], ["O", 0.0745, 0.4453, 0.7522], ["Ti", 0.8935, 0.3083, 0.6798], ["Ti", 0.4606, 0.7428, 0.8914], ["O", 0.9805, 0.6169, 0.9115], ["O", 0.8111, 0.8407, 0.6993], ["O", 0.8417, 0.7177, 0.6485], ["O", 0.4776, 0.5058, 0.9601], ["O", 0.7188, 0.5435, 0.9102], ["Ti", 0.0073, 0.85, 0.6667], ["O", 0.5629, 0.2702, 0.7931], ["O", 0.755, 0.1913, 0.8115], ["O", 0.8431, 0.9359, 0.8571], ["O", 0.2632, 0.2673, 0.7019], ["O", 0.4414, 0.4327, 0.8036], ["O", 0.4843, 0.0251, 0.6491], ["O", 0.6676, 0.8256, 0.6483], ["O", 0.8396, 0.6859, 0.7474], ["Ti", 0.1481, 0.3663, 0.7268], ["O", 0.2685, 0.1747, 0.8037], ["O", 0.6912, 0.5527, 0.6941], ["O", 0.7721, 0.6187, 0.9609], ["O", 0.1933, 0.3996, 0.8031], ["O", 0.0124, 0.2659, 0.6995], ["Ti", 0.691, 0.1818, 0.934], ["O", 0.4528, 0.5992, 0.9146], ["Ti", 0.4216, 0.6469, 0.7311], ["Ti", 0.038, 0.359, 0.8803], ["Ti", 0.3785, 0.7789, 0.8287], ["O", 0.6455, 0.3224, 0.6488], ["O", 0.1403, 0.2182, 0.7511], ["Ti", 0.8172, 0.5497, 0.7144], ["O", 0.3217, 0.332, 0.9145], ["O", 0.0953, 0.0084, 0.6979], ["O", 0.7228, 0.3963, 0.8538], ["O", 0.5292, 0.0329, 0.9607], ["O", 0.3074, 0.0074, 0.7266], ["O", 0.0455, 0.7138, 0.7791], ["O", 0.294, 0.8488, 0.8494], ["Hf", 0.3917, 0.014, 0.876], ["Ti", 0.7368, 0.9741, 0.8808], ["O", 0.5546, 0.9197, 0.8684], ["Ti", 0.1258, 0.8984, 0.7875], ["Ti", 0.2942, 0.3186, 0.7784], ["O", 0.9798, 0.7371, 0.7019], ["O", 0.204, 0.3429, 0.6485], ["O", 0.1512, 0.3116, 0.9602], ["O", 0.66, 0.7874, 0.9596]]}, "definitions": "The barrier for holes is the channel's valence edge less the insulator's, and that for electrons is the insulator's conduction edge less the channel's. By our own rule, the glass's valence edge passes over one filled level for every 20 anions, which in oxides usually puts it 0.2 to 0.7 eV under the highest, and with nitrogen can put it further. Its conduction edge passes over up to as many empty levels that are spread over fewer than ten atoms.", "run_times": ["r²SCAN and HSE06 on the channel's crystal (4 atoms): 11 s on 16 vCPUs (Intel Xeon).", "melt, quench and vibrations of the glass with PET-MAD, 6 runs (102 atoms): 2,514 to 2,715 s each on 4 vCPUs (AMD EPYC).", "r²SCAN relaxation of the glass in the DFT code, 6 runs (102 atoms): 183 to 696 s each on 16 vCPUs (AMD EPYC, Intel Xeon).", "levels of the glass in the DFT code, once with HSE06 and twice with dielectric-dependent PBE0, 6 runs (102 atoms): 294 to 531 s each on 16 vCPUs (AMD EPYC, Intel Xeon).", "melt and quench of the insulator on the channel with PET-MAD, 10 runs (288 atoms): 670 to 1,831 s each on 16 vCPUs (AMD EPYC, Intel Xeon).", "r²SCAN relaxation of the stack in the DFT code, 10 runs (378 atoms): 423 to 1,673 s each on 16 vCPUs (Intel Xeon)."]}